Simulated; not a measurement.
{"molecule": "InF3(C2H4)", "what": "The cross section and rate for the ionisation of (ethylene)trifluoroindium by electrons, with its polarisability, in the gas", "formula": "C2H4F3In", "ligands": {"C2H4": "ethylene"}, "about": "Each species is calculated as one molecule in vacuum, in its lowest form found. Molecules are chosen to fill series, and some have never been made.", "series": ["The ions of MF3(C2H4), in the gas", "The ions of In(C2H4)X3, in the gas", "The ions of InF3L (L neutral), in the gas"], "method": {"structure": "The lowest form found of the neutral, a singlet, from starts that the learned potential OrbMol-v2 proposed. It was relaxed in ωB97X-D3(BJ), in PySCF.", "cross_section": "The binary-encounter-Bethe (BEB) model of Kim and Rudd (Phys. Rev. A 50, 3954), a formula with no fitted constant, on the binding and kinetic energies of Hartree–Fock orbitals from PySCF 2.15.1. Those are in def2-TZVP. The level with the largest share (92%) of the orbital that ωB97X-D3(BJ)'s ion lacks is moved to ωB97M-V's vertical ionisation energy, as is any that lies above that, and the others keep Hartree–Fock's energies, which are often too deep. The rates depend strongly on those levels, so they're rougher than the peak. It's the total over all the ions that a collision gives, but leaves out excitation followed by autoionisation. Orbitals of like energies are listed together. Atoms beyond Ne have that basis uncontracted, and SBKJC core potentials, after Huo and Kim (Chem. Phys. Lett. 319, 576). Ionisation from those cores is left out.", "on_G₀W₀'s_levels": "The same sum, on ωB97X-D3(BJ)'s orbitals in that basis, with their binding energies from PySCF's G₀W₀ (density-fitted, by analytic continuation), and with no level moved. Each estimates a band of the photoelectron spectrum, without spin–orbit coupling, though beyond about 20 eV a real band often breaks up into satellites. Levels that DFT puts deeper than 40 eV only keep DFT's energies, and are marked so. A level's make-up is Löwdin's, in the free atoms' orbitals.", "dipole_and_polarisability": "ωB97M-V without its VV10 term, in PySCF, with all electrons in x2c-TZVPPall and diffuse functions. The polarisability is the electronic part alone, from the dipole in small static fields."}, "checks_against_measurements": ["On 13 measured peak cross sections of main-group molecules (etchants, CO2 and halides of Si, Ga, Ge and Sn), BEB on Hartree–Fock's levels is off by a mean of 1.54 Å² (20.6%), and it misses the limits that were set beforehand (20% in values, 50% in their differences, and 85% of those with the right sign). Its mean signed error is -9.8%, and its largest is 3.71 Å². Its differences between related molecules are 38% off, and 10 of the 11 that are clearly not zero have the right sign. On those 13, BEB on G₀W₀'s levels is off by 22.7%, and misses the limits too. On 7 more (alcohols, oxides of nitrogen and C2H2), which are too few to judge, the two are off by 12.5% and 20.6%, or 16.1% and 19.5% with a rough value for SiMe4.", "The rates, and the cross sections away from the peak, aren't checked.", "On 240 measured photoelectron bands up to 20 eV, of 50 small closed-shell molecules with no metal (matched in order), G₀W₀ is off by a mean of 0.24 eV (1.6%) and at most 1.0 eV, which passes the limit of 3% that was set beforehand. On 58 measured first bands of closed shells, many with heavy atoms, G₀W₀ is off by a mean of 0.15 eV (1.3%) and at most 0.5 eV, which passes the limit of 3% that was set beforehand. Radicals' aren't checked.", "On 16 measured polarisabilities (of hydrides, halides, three metallocenes and OsO4), ωB97M-V is off by a mean of 0.31 Å³ (3.6%), which passes the limit of 6% that was set beforehand, as do its trends. It had no case like this one, so this counts as unchecked."], "vertical_ionisation_energy_eV": {"ωB97M-V": 12.31, "PBE0-D3(BJ)": 11.97, "r²SCAN-D4": 11.54, "B2GP-PLYP-D3(BJ)": 12.39, "CCSD(T)": 12.6}, "Hartree–Fock_orbitals_[binding_eV,kinetic_eV,electrons]": [[12.9, 36.2, 2, "moved to the ionisation energy"], [15.4, 87.8, 4], [15.7, 54.8, 2], [15.9, 83.3, 4], [16.0, 59.1, 2], [16.4, 77.2, 6], [17.7, 68.0, 2], [18.1, 35.2, 2], [19.6, 26.1, 2], [23.6, 34.8, 2], [29.2, 120.8, 10], [30.8, 47.7, 2], [40.8, 104.0, 6], [98.6, 89.5, 6], [145.8, 59.6, 2], [307.9, 435.9, 4], [713.6, 1013.4, 6]], "BEB_cross_section_Å²": {"15 eV": 0.204, "20 eV": 1.61, "30 eV": 4.78, "50 eV": 8.44, "70 eV": 9.91, "100 eV": 10.5, "200 eV": 9.48, "500 eV": 6.21, "1000 eV": 3.95}, "its_peak": {"eV": 106, "Å²": 10.5}, "BEB_rate_coefficient_for_Maxwellian_electrons_m³_per_s": {"kT = 2 eV": {"value": 4.1e-17, "with_the_methods'_highest_and_lowest_ionisation_energies": [3.7e-17, 5.6e-17]}, "kT = 3 eV": {"value": 5.8e-16, "with_the_methods'_highest_and_lowest_ionisation_energies": [5.5e-16, 6.9e-16]}, "kT = 5 eV": {"value": 6e-15, "with_the_methods'_highest_and_lowest_ionisation_energies": [5.9e-15, 6.6e-15]}, "kT = 10 eV": {"value": 4.6e-14, "with_the_methods'_highest_and_lowest_ionisation_energies": [4.5e-14, 4.8e-14]}}, "on_G₀W₀'s_levels": {"G₀W₀_levels_[binding_eV,kinetic_eV,electrons,make-up]": [[12.6, 53.5, 2, "61% C 2p, 36% F 2p"], [13.4, 89.8, 4, "96% F 2p"], [13.7, 84.7, 6, "98% F 2p"], [14.3, 66.4, 2, "73% F 2p"], [14.5, 78.3, 4, "92% F 2p"], [15.0, 30.8, 2, "50% C 2p, 45% H 1s"], [16.1, 61.1, 2, "62% F 2p, 20% In 5s"], [16.8, 35.5, 2, "69% C 2p, 25% H 1s"], [18.3, 26.5, 2, "67% C 2p, 27% H 1s"], [21.5, 36.1, 2, "35% H 1s, 35% C 2s"], [25.8, 120.0, 10, "95% In 4d"], [26.9, 45.0, 2, "60% C 2s"], [34.9, 104.7, 6, "90% F 2s"], [86.2, 89.7, 6, "100% In 4p", "DFT's"], [129.3, 60.4, 2, "100% In 4s", "DFT's"], [281.7, 435.4, 4, "99% C 1s", "DFT's"], [672.2, 1012.9, 6, "100% F 1s", "DFT's"]], "BEB_cross_section_Å²": {"15 eV": 0.427, "20 eV": 2.55, "30 eV": 6.3, "50 eV": 10.4, "70 eV": 11.9, "100 eV": 12.4, "200 eV": 11.0, "500 eV": 7.14, "1000 eV": 4.52}, "its_peak": {"eV": 101, "Å²": 12.4}, "BEB_rate_coefficient_for_Maxwellian_electrons_m³_per_s": {"kT = 2 eV": 6.9e-17, "kT = 3 eV": 9.3e-16, "kT = 5 eV": 8.8e-15, "kT = 10 eV": 6.1e-14}, "agreement": "Its first level, at 12.57 eV, is 2% above ωB97M-V's vertical ionisation energy. Its peak is 18% above that on Hartree–Fock's levels, and its rate at kT = 3 eV is 59% above theirs."}, "in_ωB97M-V": {"dipole_moment_D": 4.61, "mean_polarisability_Å³": 8.39}, "atoms_in_ωB97X-D3(BJ)_Å": "In 0.000 0.000 0.000; F -1.336 -0.165 -1.402; F -0.607 0.123 1.841; F 1.724 0.782 -0.436; C 0.257 -2.580 0.457; C 1.053 -2.336 -0.594; H -0.792 -2.827 0.323; H 0.635 -2.564 1.475; H 0.668 -2.375 -1.609; H 2.107 -2.109 -0.470", "run_times": ["ωB97X-D3(BJ) relaxations of a neutral species, with its vibrations, and its single points in four functionals and with spin–orbit coupling, and its ions at that structure, its Hartree–Fock orbitals and its dipole in small fields, in PySCF (10 atoms): 685 s on 8 vCPUs (AMD EPYC).", "ωB97X-D3(BJ) single points of a neutral and its cation, with the neutral's Hartree–Fock orbitals and G0W0 levels, in PySCF (10 atoms): 71 s on 4 vCPUs (AMD EPYC)."]}